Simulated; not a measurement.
{"formula": "K4Ce3PaS8", "space_group": "R-3m", "property": "Bader charges", "method": {"name": "r²SCAN+rVV10, with Bader's analysis of the density", "program": "our DFT code", "known_error": "In our tests on over 100 crystals, our DFT code's and VASP's mean charges of an element differed by 0.01 e in the median, and by about 0.3 e at most, in perchlorates, where our DFT code's match a calculation with all the electrons."}, "notes": ["A Bader charge is not an oxidation state: in a salt it's usually smaller, and in an alloy it also counts how the atoms share the space.", "Our own script averages the atoms' charges, and gives any maximum of the density on a bond between two like atoms of a non-metal or metalloid to those atoms.", "Electrons between the atoms, as in an electride, count as an atom's unless the density has a maximum there.", "The values leave out spin–orbit coupling.", "The remaining notes are on the crystal's structure and ground state.", "Few compounds of Pa have been made, so a missing competing phase is likelier than usual.", "r²SCAN leaves the 4f electron of trivalent Ce at the Fermi level, which can make an insulator a metal. A partly filled 4f shell has several states in r²SCAN, and a calculation can end in one that is up to 0.1 eV per atom above the lowest.", "A partly filled 5f shell has several states in r²SCAN, and a calculation can end in one that is up to 0.1 eV per atom above the lowest, with another gap and another ranking of the magnetic orders.", "r²SCAN puts the filled 5f levels of protactinium too high and the empty ones too low, which can close a gap, and then makes its magnetic order unreliable.", "r²SCAN+rVV10 can give a metal moments that are too large, or that the real one lacks, and can choose the wrong order."], "caution": "The crystal's structure or ground state is in some doubt; see the notes after the results.", "values": {"mean_charges_e": {"K": 0.8, "Ce": 1.82, "Pa": 2.15, "S": -1.35}, "mean_basin_volumes_Å3": {"K": 21.0, "Ce": 21.0, "Pa": 21.3, "S": 33.9}}, "structure": {"cell": {"a": 8.348, "c": 21.87}, "sites": [["K", "3a", 0, 0, 0], ["K", "9e", 0.5, 0, 0], ["Ce", "9d", 0.5, 0, 0.5], ["Pa", "3b", 0, 0, 0.5], ["S", "6c", 0, 0, 0.2378], ["S", "18h", 0.1618, 0.8382, 0.5702]], "relaxed_in": "r²SCAN+rVV10", "starting_structure": "a calculated one from the Alexandria database"}, "ground_state": {"method": "r²SCAN+rVV10", "program": "our DFT code", "energy_above_hull_meV_per_atom": 28, "magnetic_order": "ferromagnetic"}, "notes_on_the_results": {"notes": ["The remaining notes are on the crystal's structure and ground state.", "The ground state's moments on protactinium are the spins alone, without the orbital moments that spin–orbit coupling brings. The real moments on protactinium, and their order, may be quite different, or they may vanish."]}, "run_times": {"this_property": ["Our DFT code, r²SCAN+rVV10 single point with Bader charges (16 atoms, 8×8×8 k-mesh, spin-polarised): 3.8 min on 16 vCPUs (Intel Xeon)."]}}